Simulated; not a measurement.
{"formula": "CuZnPu2O8", "space_group": "Cmmm", "property": "refractive index and optical absorption", "method": {"name": "r²SCAN by independent particles, moved to HSE06's gap, without excitons, local fields, phonons or spin–orbit coupling", "program": "dft", "known_error": "We have no test on magnets, and in our tests on 54 other crystals with direct gaps over 1.2 eV, it missed the refractive index measured below the gap by 3% on average."}, "notes": ["Spin–orbit coupling, which is left out, splits a partly filled f shell, and may change the gap and this spectrum markedly.", "HSE06 can hold up moments and open a false gap in a compound of more than divalent copper that is really a metal.", "The onsets share the error of HSE06's gap. We have no test on such magnets, and in our tests on four magnetic dioxides of actinides HSE06 missed the measured gap by 0.3 eV on average.", "Coordinates of k are in the reciprocal axes of the conventional cell.", "The remaining notes are on the crystal's structure and ground state.", "A partly filled 5f shell has several states in r²SCAN, and a calculation can end in one that is up to 0.1 eV per atom above the lowest, with another gap and another ranking of the magnetic orders.", "r²SCAN puts the filled 5f levels of plutonium too high and the empty ones too low, so the real gap may be much wider than r²SCAN's, as it was by 1.5 to 2 eV in our tests of three dioxides.", "r²SCAN can choose the wrong magnetic order, or give one to a crystal that really has none."], "caution": "Some of these results are doubtful; see the notes after them.", "values": {"refractive_index_at_long_wavelengths": 2.61, "electronic_permittivity": 6.79, "refractive_index_at_589_nm": 3.03, "refractive_index_at_589_nm_by_polarisation": {"along a": 2.44, "along b": 2.8, "along c": 3.7}, "birefringence_at_long_wavelengths": 0.681, "birefringence_at_589_nm": 1.258, "abbe_number": null, "onset_of_direct_absorption_at_1_per_μm_eV": 2.32, "onset_above_band_gap_eV": 0.11, "onset_of_direct_absorption_at_10_per_μm_eV": 2.62, "direct_absorption_at_589_nm_per_μm": 0, "efficiency_of_an_ideal_solar_cell_0.5_μm_thick_by_direct_absorption_percent": 15.1}, "structure": {"cell": {"a": 6.366, "b": 6.512, "c": 7.025}, "sites": [["Cu", "2a", 0, 0, 0], ["Zn", "2d", 0, 0, 0.5], ["Pu", "4l", 0, 0.5, 0.2492], ["O", "4g", 0.2952, 0, 0], ["O", "4h", 0.299, 0, 0.5], ["O", "8n", 0, 0.2109, 0.2488]], "relaxed_in": "r²SCAN", "starting_structure": "a calculated one from the Alexandria database"}, "ground_state": {"method": "r²SCAN", "program": "dft", "energy_above_hull_meV_per_atom": 70, "magnetic_order": "ferrimagnetic", "kind_of_order_is_decided_in_this_method": false}, "notes_on_the_results": {"notes": ["Every transition is moved up by 1.93 eV, which makes the least direct gap 2.32 eV, as in HSE06. The band gap in HSE06 is 2.22 eV, and without phonons nothing is absorbed between the two.", "The transition across r²SCAN's least direct gap, at a point near k = (0.02, 1, 0.23), is weak: its Kane energy 2|p|²/m is 0.05 eV, as a mean over polarisations (0.00 along a, 0.00 along b and 0.16 along c). No transition at that point up to 3.0 eV higher has a mean Kane energy of 1 eV.", "The polarisations' onsets lie close together: their spread, from where one reaches 1 per μm to where all do, is 0.06 eV.", "Up to 9 eV, the mean ε₂, smoothed by 0.1 eV, has peaks of 12 at 2.9 eV and 5.5 at 7.1 eV.", "The mean index rises by 0.6914 from 656 to 486 nm, for an Abbe number of 2.9, which doesn't count, since the crystal absorbs at or near those wavelengths.", "Sunlight (AM1.5G) offers 10.3 mA/cm² above the band gap of 2.22 eV, of which a film 500 nm thick on a mirror, with no reflection at its front, absorbs 8.6 by direct transitions. With only the radiative loss of a perfect absorber with that gap, a film's efficiency would be 15.1%. That is as uncertain as the absorption near the edge.", "The shift exceeds the gap that it corrects, so the strength of the absorption near the edge is uncertain. Where that absorption is strong, the index is uncertain too, even at long wavelengths. In a magnet one shift for all transitions is crude, and those within an ion's own shell, which colour many such crystals, are missing. Its magnetic order, with its orbitals, has less symmetry than the given structure, and so adds to any difference between polarisations. Domains, or warmth, would average that part out. With Pu, spin–orbit coupling could lower the edge by anything from almost nothing to about 1.2 eV, and no value from this spectrum is corrected for that. If p, d or f levels of Pu form a band edge, spin–orbit coupling mixes them, which can brighten a weak or forbidden transition, though not one that parity forbids. r²SCAN misplaces the f levels of Pu, so the transitions from or to them are unreliable.", "The remaining notes are on the crystal's structure and ground state.", "The ground state's moments on plutonium are the spins alone, without the orbital moments that spin–orbit coupling brings. The real moments on plutonium, and their order, may be quite different, or they may vanish.", "The magnetic order is undecided, since the lowest states are too close to rank with confidence.", "The gap depends on the order: in r²SCAN and on the same k-points, another state, with opposed spins and no net moment, has a gap that is 0.40 eV wider.", "A distortion to a lower symmetry strains the crystal by up to 0.8% and shifts atoms by up to 0.09 Å, which is averaged out in the structure that is given."]}, "run_times": {"this_property": ["HSE06 single point with band energies, 2 runs (12 atoms, 60 k-points, bands at 9 k-points, spin-polarised): 3.9 to 6.8 min each on 16 vCPUs.", "PBEsol+U single point, 2 runs (12 atoms, 18 k-points, spin-polarised): 11 to 41 s each on 4 vCPUs (AMD EPYC).", "PBEsol+U search for the lowest filling of the orbitals (12 atoms, 18 k-points, spin-polarised, light settings): 43 s on 4 vCPUs (AMD EPYC).", "r²SCAN single point with independent-particle optics, 2 runs (12 atoms, 256 k-points, spin-polarised): 93 s (1 k-point for the optics, 39 empty bands) and 9.3 min (58 empty bands, k·p interpolation between the k-points) on 16 vCPUs (Intel Xeon).", "Together these used 5.8 vCPU-hours."]}}